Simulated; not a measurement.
{"reaction": "BCl3 + NH3 → BCl2(NH2) + HCl", "what": "Exchange of Cl in boron trichloride with NH3, in the gas", "ligands": {"NH2": "amido"}, "about": "Each species is calculated as one uncharged molecule in vacuum, in its lowest form found, whatever its form in a real solid, liquid or vapour. Molecules are chosen to fill series, and some have never been made.", "series": ["Exchange of Cl in MCl3 with NH3, in the gas", "Exchange of X in BX3 with NH3, in the gas", "Exchange of Cl in BCl3 with a co-reactant, in the gas"], "method": {"program": "The DFT code, in Gaussian basis sets, with all electrons and scalar relativity (X2C).", "structures": "Shapes, conformers and spins were searched with the learned potential OrbMol-v2. The lowest few of each spin were then relaxed in PBE0-D3(BJ), which also gave the harmonic vibrations. That used x2c-TZVPPall on C and H, and the energies' basis on other atoms.", "energies": "Single points on those structures, each with a search for lower electronic states, in x2c-TZVPPall (quadruple zeta from K on) with added diffuse functions, and with no counterpoise correction. Open shells are unrestricted, and so is a singlet where that lowers it. Each species has the spin that is lowest in ωB97M-V, which is the main method. ωB97M(2) is a double hybrid.", "CCSD(T)": "On restricted Hartree–Fock orbitals, in x2c-TZVPPall, plus MP2's change on going to x2c-QZVPPall with added diffuse functions. Hf to Hg instead have cc-pwCVTZ-PP and cc-pwCVQZ-PP, with core potentials. The valence is correlated, with any shells just under it, and the rest is frozen. It isn't extrapolated to a complete basis.", "thermal_terms": "An ideal gas at 1 bar, of rigid rotors with PBE0-D3(BJ)'s unscaled harmonic vibrations. The entropy of modes under about 100 cm⁻¹ is damped by Grimme's formula. Only one conformer counts, so entropies and free energies of floppy molecules are rough. All the methods share these terms, and the spin–orbit shift.", "charges_and_bond_orders": "Intrinsic charges and spin populations come from the DFT code's own form of intrinsic atomic orbitals, and bond orders are Wiberg–Mayer indices in similar orbitals.", "spin_orbit_coupling": "Only degenerate radicals' first-order lowering is counted, from their PBE0 orbitals, or for a free atom from the DFT code's built-in PBE atom."}, "check_against_measurements": "This reaction counts as unchecked, as the check had too few cases like it. On 30 measured exchange enthalpies (nearly all the mean, per ligand, of replacing all of a centre's halides, methyls or hydrides with HF or water), ωB97M-V is off by a mean of 5 kJ/mol (11%), and passes the marks that were set beforehand.", "check_of_the_search": "Of 139 random reactions that were searched again, with 2.5 times the effort and other random starts, 0 of 263 species and 2 of 32 saddles came out over 4 kJ/mol lower. The largest fall in a barrier was 41 kJ/mol (13%). The reaction enthalpies moved by a mean of 0.1 kJ/mol (0.04%). That leaves out 1 whose repeat hadn't ended.", "products_less_reactants": {"enthalpy_at_298_K_kJ_per_mol": {"ωB97M-V": -54.5, "PBE0-D3(BJ)": -52.2, "r²SCAN-D4": -50.5, "ωB97M(2)": -53.7, "CCSD(T)": -52.9}, "agreement": "The 5 values agree on its sign. They span 4 kJ/mol, or 7% of ωB97M-V's.", "its_parts_kJ_per_mol": {"ωB97M-V electronic energy": -50.4, "spin–orbit shift": 0.0, "PBE0-D3(BJ) zero-point energy": -3.4, "heating to 298 K": -0.7}, "PBE0-D3(BJ)_entropy_at_298_K_J_per_mol_K": -1, "ωB97M-V_Gibbs_energy_at_1_bar_kJ_per_mol": {"298 K": -54, "500 K": -54, "700 K": -55}, "D3(BJ)_dispersion's_part_of_PBE0's_value_kJ_per_mol": 0.2}, "barrier": {"path": "One step, in the reactant's spin, in which one molecule of the co-reactant binds to the centre, and passes a hydrogen to the leaving ligand's donor atom. No other mechanism was searched, and one may be faster. Any complex of the two reactants isn't calculated here. Where a Lewis acid meets a base such as NH3 or H2O, the barrier from their complex can be higher by 100 kJ/mol or more.", "search": "It's the lowest found in 16 tries with the learned potential OrbMol-v2, refined in PBE0-D3(BJ). It was followed downhill to both sides in PBE0-D3(BJ) too.", "check_against_measurements": "This kind of step is unchecked, as the check had no such case. A check on 9 measured activation energies (of β-hydride elimination from alkyls of B, Al and Ga, and of the decay of SiH4, Si2H6 and GeH4) missed its marks, as only 5 gave a saddle in PBE0. With ωB97M-V added for such saddles, 9 of the same cases give one, and ωB97M-V is off by a mean of 10 kJ/mol (6.3%), and most on Si2H6, whose saddle lies under its products. Its changes between like molecules are 83% off, and too few are clear for a verdict.", "from_the_separate_reactants_to_the_saddle_without_tunnelling": {"enthalpy_at_298_K_kJ_per_mol": {"ωB97M-V": 17.9, "PBE0-D3(BJ)": 5.8, "r²SCAN-D4": 4.5, "ωB97M(2)": 21.7, "CCSD(T)": 23.7}, "agreement": "The 5 values agree on its sign. They span 19 kJ/mol, or 108% of ωB97M-V's.", "its_parts_kJ_per_mol": {"ωB97M-V electronic energy": 23.3, "spin–orbit shift": 0.0, "PBE0-D3(BJ) zero-point energy": -0.4, "heating to 298 K": -5.0}, "PBE0-D3(BJ)_entropy_at_298_K_J_per_mol_K": -140, "ωB97M-V_Gibbs_energy_at_1_bar_kJ_per_mol": {"298 K": 60, "500 K": 89, "700 K": 117}, "D3(BJ)_dispersion's_part_of_PBE0's_value_kJ_per_mol": -8.9}, "saddle_in_PBE0-D3(BJ)": {"imaginary_wavenumber_cm⁻¹": 864, "breaking": [{"bond": "N–H", "length_Å": 1.221, "order": 0.46}, {"bond": "B–Cl", "length_Å": 2.615, "order": 0.24}], "forming": [{"bond": "Cl–H", "length_Å": 1.614, "order": 0.4}, {"bond": "B–N", "length_Å": 1.503, "order": 0.88}], "moving_hydrogen's_intrinsic_charge_e": 0.3, "centre's_intrinsic_charge_e": 0.27, "atoms_Å": "B 0.000 0.000 0.000; Cl -0.265 -0.899 -1.467; Cl -0.988 2.360 -0.539; Cl -0.765 -0.430 1.503; N 1.212 0.887 0.064; H 0.504 1.844 -0.206; H 1.633 0.981 0.980; H 1.908 0.723 -0.652"}}, "rates": {"method": "Transition-state theory for this one path, with no tunnelling or recrossing, for a free precursor molecule in 100 Pa of the co-reactant. It's capped where the step or its reverse would outrun the collisions of hard spheres 5 Å across. Where the two bind by over about 90 kJ/mol, most of the precursor can be held as their complex, and reacts more slowly than this. It's the forward rate alone, in the high-pressure limit, so a small molecule at a reactor's pressure can be far slower, and a surface far faster. The rates aren't checked against measurements, and an error of 10 kJ/mol changes one 8-fold at 300 °C. The methods share their entropies, whose error can be tenfold too, and isn't in the spread.", "200 °C": {"log10_of_the_rate_per_s": {"ωB97M-V": 0.6, "PBE0-D3(BJ)": 2.0, "r²SCAN-D4": 2.1, "ωB97M(2)": 0.2, "CCSD(T)": 0.0}, "spread_across_methods_in_powers_of_ten": 2.1, "in_ωB97M-V": {"set_by": "the saddle", "ΔH_kJ_per_mol": 18, "log10_of_the_prefactor_of_exp(−ΔH/RT)_per_s": 2.6}}, "300 °C": {"log10_of_the_rate_per_s": {"ωB97M-V": 1.0, "PBE0-D3(BJ)": 2.1, "r²SCAN-D4": 2.2, "ωB97M(2)": 0.7, "CCSD(T)": 0.5}, "spread_across_methods_in_powers_of_ten": 1.8, "in_ωB97M-V": {"set_by": "the saddle", "ΔH_kJ_per_mol": 18, "log10_of_the_prefactor_of_exp(−ΔH/RT)_per_s": 2.7}}, "400 °C": {"log10_of_the_rate_per_s": {"ωB97M-V": 1.3, "PBE0-D3(BJ)": 2.3, "r²SCAN-D4": 2.4, "ωB97M(2)": 1.0, "CCSD(T)": 0.9}, "spread_across_methods_in_powers_of_ten": 1.5, "in_ωB97M-V": {"set_by": "the saddle", "ΔH_kJ_per_mol": 19, "log10_of_the_prefactor_of_exp(−ΔH/RT)_per_s": 2.8}}}, "species": [{"species": "BCl3", "name": "boron trichloride", "formula": "BCl3", "spin": "singlet", "starts_relaxed": {"by the learned potential": 16, "by DFT, until clearly higher": 3}, "in_PBE0-D3(BJ)": {"bonds_to_the_centre": [{"ligand": "Cl", "count": 3, "distances_Å": {"B–Cl": 1.737}, "bond_order": 1.21, "relaxed_force_constant_N_per_m": 364, "ligand's_intrinsic_charge_e": -0.05}], "angles_degrees": {"Cl–B–Cl": [120]}, "centre's_charge_e": {"intrinsic": 0.14, "Bader": 2.07}, "dipole_moment_D": 0.0, "highest_filled_level_eV": -9.11, "orbital_gap_eV": 7.33, "zero_point_energy_kJ_per_mol": 20.2, "entropy_at_298_K_J_per_mol_K": 290, "strongest_harmonic_infrared_bands_[cm⁻¹,km/mol]": [[252, 1], [456, 4], [973, 698]], "atoms_Å": "B 0.000 0.000 0.000; Cl 0.455 -1.062 -1.298; Cl -0.005 1.720 -0.246; Cl -0.449 -0.658 1.544"}}, {"species": "NH3", "name": "ammonia", "formula": "H3N", "smiles": "N", "spin": "singlet"}, {"species": "BCl2(NH2)", "name": "aminodichloroborane", "formula": "H2BCl2N", "spin": "singlet", "starts_relaxed": {"by the learned potential": 24, "by DFT, until clearly higher": 3}, "in_PBE0-D3(BJ)": {"bonds_to_the_centre": [{"ligand": "Cl", "count": 2, "distances_Å": {"B–Cl": 1.761}, "bond_order": 1.12, "relaxed_force_constant_N_per_m": 336, "ligand's_intrinsic_charge_e": -0.12}, {"ligand": "NH2", "count": 1, "distances_Å": {"B–N": 1.384}, "bond_order": 1.33, "relaxed_force_constant_N_per_m": 688, "ligand's_intrinsic_charge_e": -0.03}], "angles_degrees": {"Cl–B–Cl": [119], "Cl–B–N": [120]}, "centre's_charge_e": {"intrinsic": 0.26, "Bader": 2.15}, "dipole_moment_D": 2.74, "highest_filled_level_eV": -8.61, "orbital_gap_eV": 8.22, "zero_point_energy_kJ_per_mol": 89.5, "entropy_at_298_K_J_per_mol_K": 294, "strongest_harmonic_infrared_bands_[cm⁻¹,km/mol]": [[537, 126], [790, 78], [1090, 300], [1365, 160], [1622, 192]], "atoms_Å": "B 0.000 0.000 0.000; Cl -0.053 0.321 -1.731; Cl 0.436 1.297 1.108; N -0.299 -1.261 0.485; H -0.278 -1.478 1.466; H -0.551 -2.023 -0.118"}}, {"species": "HCl", "name": "hydrogen chloride", "formula": "HCl", "smiles": "Cl", "spin": "singlet"}], "run_times": ["search over shapes, conformers and spins, with the learned potential OrbMol-v2, 4 runs (2 to 6 atoms): 9 to 66 s each on 4 vCPUs (AMD EPYC).", "PBE0-D3(BJ) relaxations and vibrations, in the DFT code, 4 runs (2 to 6 atoms): 4 to 56 s each on 4 vCPUs (AMD EPYC).", "single points in four functionals, with PBE0's charges and bond orders, in the DFT code, 5 runs (2 to 8 atoms): 8 to 38 s each on 4 vCPUs (AMD EPYC).", "CCSD(T) in a triple-zeta basis, and MP2 in a quadruple-zeta one, in the DFT code, 3 runs (4 to 8 atoms): 7 to 18 s each on 8 vCPUs (AMD EPYC).", "CCSD(T) in a triple-zeta basis, and MP2 in a quadruple-zeta one, in the DFT code, 2 runs (2 to 4 atoms): 3 s each on 4 vCPUs (AMD EPYC).", "search for the saddle point, with the learned potential OrbMol-v2 (8 atoms): 54 s on 4 vCPUs (AMD EPYC).", "PBE0-D3(BJ) saddle search and vibrations, in the DFT code (8 atoms): 111 s on 4 vCPUs (AMD EPYC)."]}